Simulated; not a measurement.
{"property": "XPS core-level shifts at a defect", "host": "α-quartz SiO₂", "formula": "SiO2", "space_group": "P3_221", "defect": "N on a site of O next to S on a site of O", "symbol": "N_O–S_O(-1)", "charge": -1, "series": ["Core-level shifts of N in α-quartz SiO₂", "Core-level shifts of S in α-quartz SiO₂", "Core-level shifts of the host's atoms around a guest on a site of O next to S on a site of O in α-quartz SiO₂"], "method": "Every value is calculated by DFT, and not measured, in the plane-wave PAW program VASP 6.6.1. The cell has 144 sites, on a lattice from r²SCAN in our DFT code, with one mean-value k-point, a cutoff of 410 eV and the PAW files N, O, S_GW and Si_GW. The start is the lowest state of this charge in an earlier search of many sites, shapes and spins, in r²SCAN and HSE06. Its relaxation is in the meta-GGA r²SCAN, as a closed shell. That state's bonds, charges and core levels are used to choose at most three atoms, within 5.5 Å of the defect. On that structure, r²SCAN, the screened hybrid HSE06 and the GGA PBEsol give each one's binding energy as the difference of two total energies (ΔSCF), without and with a whole core hole. Its electron leaves the cell, the valence electrons relax, and the atoms and the other core electrons are held. The hole has no spin, and there is no spin–orbit coupling. Such an energy holds a constant of the PAW file, so only its shift is given, from a reference in the same supercell. Our own code aligns each cell with the perfect one by its far atoms' core levels, and takes out the potential of a charged defect's images, as Kumagai and Oba's point charges (Phys. Rev. B 89, 195205) in the crystal's calculated static permittivity. Bader charges are from critic2, with the smooth valence density summed in the whole density's basins, so they can differ from all-electron ones. The warm-ups start from neutral atoms' density, which in a charged cell draws a harmless warning from VASP's mixer (BRMIX).", "definitions": "A positive shift is to a higher binding energy. It's that between two peaks of one sample, with one Fermi level, in the limit of few defects. A defect that moves the Fermi level also moves all the peaks together, which isn't counted. A charged defect's own potential is counted, with no screening by free carriers or by a nearby defect of the other sign. The initial-state part is from the Kohn–Sham core level in the ground state, and the screening part is the rest, which is negative where the electrons screen the hole better than at the reference. The final state is the one that an SCF with a closed shell reached, and there are no satellites, widths or intensities. Few atoms lie beside a dilute defect, so a shift doesn't show that its peak could be seen. A small v is a vacancy.", "lab_check": "This method missed its lab check, whose mark was a mean miss of 25%. On 36 shifts of a host's atom with one or two known bonds changed, r²SCAN's mean miss was 0.63 eV, or 56% of the measured shifts' mean size (59% in HSE06 and 52% in PBEsol). Of the 34 that were measured at 0.3 eV or more, it gave 33 the right sign and 1 almost no shift, but it gave the smaller shift of Si–H in silicon the wrong sign. All are lines of O, C, Si, Ge or As, so no metal's line was checked, and none was measured at a lone defect in a bulk crystal. They are of the same bond at a surface, at an interface or in a film, where its strain, screening and charge differ. Our shift was too large in 13 of the 14 where our defect was charged (mostly O–H), and too small in 15 of the 22 where it was neutral. On 6 shifts between two forms of a guest, mostly in heavily doped or implanted samples, r²SCAN's mean miss was 2.55 eV (89%), with every sign right. Most of that miss is from two shifts in SiO₂ between forms of opposite charge, which it made about 2.5 times too large.", "known_error": "In our tests in r²SCAN, a cell about twice as large moved 35 shifts at 16 charged defects by a mean 0.02 eV (1.5% of their mean size) and at most 0.08, and 12 shifts at 6 neutral ones by a mean 0.04 eV (6%) and at most 0.15, at a deep defect in silicon. A cutoff of 600 eV with harder PAW files for the light elements moved 20 shifts by a mean 0.01 eV (0.7%). Like atoms' core levels in the perfect cells differ by up to 0.04 eV, and mostly by under 0.01, so a shift of under 0.1 eV means little. Searching 61 defects again, with three times the random moves, found a lower state at 7 of their 183 stable charges (4%).", "notes": ["In our tests on a few gas molecules, the frozen core of this PAW file for S made S 2p shifts about 6% larger than all-electron ΔSCF's in PySCF.", "In our tests on a few gas molecules, the frozen core of this PAW file for Si made Si 2p shifts about 10% larger than all-electron ΔSCF's in PySCF with bonds to F or Cl, and about 20% with bonds to O."], "lines": [{"line": "N 1s", "atom": "N1", "which": "the defect's own N", "neighbours_in_r²SCAN": "2 Si at 1.61 to 1.63 Å", "Bader_charge_in_r²SCAN_e": -2.21, "against": "the line of N_O(-1) in the same crystal", "shift_eV": {"r²SCAN": 0.19, "HSE06": 0.19, "PBEsol": 0.18}, "agreement_between_methods": "The three methods agree on the sign. They span 0.01 eV, or 5% of their mean size.", "parts_in_r²SCAN_eV": {"initial_state": 0.29, "screening": -0.1}, "alignment_and_images_included_in_r²SCAN_eV": 0.1, "reference_sites_in_r²SCAN": [{"neighbours": "2 Si at 1.62 Å", "Bader_charge_e": -2.23}]}, {"line": "S 2p", "atom": "S2", "which": "the defect's own S", "neighbours_in_r²SCAN": "2 Si at 2.05 to 2.14 Å", "Bader_charge_in_r²SCAN_e": -1.4, "against": "the line of S_O(0) in the same crystal", "shift_eV": {"r²SCAN": -1.35, "HSE06": -1.36, "PBEsol": -1.32}, "agreement_between_methods": "The three methods agree on the sign. They span 0.04 eV, or 3% of their mean size.", "parts_in_r²SCAN_eV": {"initial_state": -1.25, "screening": -0.1}, "alignment_and_images_included_in_r²SCAN_eV": -0.71, "reference_sites_in_r²SCAN": [{"neighbours": "2 Si at 2.07 to 2.08 Å", "Bader_charge_e": -1.39}]}, {"line": "Si 2p", "atom": "Si3", "which": "the Si whose bonds the defect changes most, or one of several such, which is on or near a site of its own, 1.6 Å from the nearest part of the defect", "neighbours_in_r²SCAN": "1 N at 1.61 Å, 2 O at 1.65 to 1.66 Å and 1 S at 2.14 Å", "Bader_charge_in_r²SCAN_e": 3.07, "against": "the line of Si in the perfect crystal", "shift_eV": {"r²SCAN": -2.65, "HSE06": -2.63, "PBEsol": -2.54}, "agreement_between_methods": "The three methods agree on the sign. They span 0.11 eV, or 4% of their mean size.", "parts_in_r²SCAN_eV": {"initial_state": -2.06, "screening": -0.59}, "alignment_and_images_included_in_r²SCAN_eV": -0.65, "reference_sites_in_r²SCAN": [{"neighbours": "4 O at 1.61 to 1.62 Å", "Bader_charge_e": 3.23}]}], "structure_in_r²SCAN": {"shape": "One N lies on a 2-fold site of O, with 2 Si at 1.61 to 1.63 Å. One S lies 0.63 Å from a 2-fold site of O, with 2 Si at 2.05 to 2.14 Å. Those two atoms are 3.22 Å apart.", "largest_force_eV_per_Å": 0.02, "triplet_above_the_closed_shell_at_this_structure_and_k_point_eV": 5.29, "nearest_and_most_shifted_atoms": {"columns": "atom, x, y and z (Å from the defect's middle), Bader charge (e), and initial-state shift (eV; N 1s, O 1s, S 2p and Si 2p) from its own site in the perfect crystal, or for one of the defect's own atoms from its reference", "rows": ["N1 0.139 1.340 -0.882 -2.21 +0.29", "S2 -0.139 -1.340 0.882 -1.40 -1.25", "Si3 0.825 -0.081 -0.556 +3.07 -2.06", "Si4 -0.797 1.791 -2.133 +3.17 -2.03", "Si5 -1.932 -0.499 1.419 +3.11 -0.92", "O6 -1.820 3.007 -1.679 -1.62 -1.27", "O7 0.051 2.390 -3.421 -1.62 -1.28", "O8 2.339 -0.020 0.101 -1.63 -1.17", "O9 0.935 -1.149 -1.816 -1.63 -1.27", "O10 -1.766 0.658 -2.840 -1.62 -1.25", "O11 -2.723 -1.768 2.044 -1.62 -0.84", "O12 2.658 -1.913 2.015 -1.62 -0.70", "O13 -1.819 0.640 2.565 -1.62 -0.77", "O14 -0.353 -4.367 0.277 -1.62 -0.62", "O15 0.813 -3.739 2.600 -1.62 -0.62", "O16 -2.821 0.085 0.203 -1.61 -0.82"]}, "references": {"N_O(-1)": "One N lies on a 2-fold site of O, with 2 Si at 1.62 Å.", "S_O(0)": "One S lies 0.62 Å from a 2-fold site of O, with 2 Si at 2.07 to 2.08 Å."}, "primitive_cell_Å": ["4.9192 0.0000 0.0000", "-2.4596 4.2602 0.0000", "0.0000 0.0000 5.4160"], "supercell_matrix": [[-2, 1, 0], [-2, -3, 0], [2, 1, 2]], "nearest_image_Å": 13}, "run_times": ["r²SCAN relaxation in VASP, with core levels and a triplet's single point, 3 runs (144 atoms): 1,092 to 1,890 s each on 16 vCPUs (AMD EPYC).", "r²SCAN relaxation of the perfect cell in VASP, with core levels and Bader charges (144 atoms): 271 s on 16 vCPUs (Intel Xeon).", "r²SCAN single point in VASP, and its Bader charges in critic2, 4 runs (144 atoms): 145 to 242 s each on 16 vCPUs (AMD EPYC).", "r²SCAN single points without a core hole and with each, in VASP, from a semilocal warm-up, 5 runs (144 atoms): 248 to 502 s each on 16 vCPUs (AMD EPYC, Intel Xeon).", "HSE06 single point without a core hole, in VASP, from a semilocal warm-up, 4 runs (144 atoms): 331 to 784 s each on 16 vCPUs (AMD EPYC).", "HSE06 single point with a core hole, in VASP, from a semilocal warm-up, 7 runs (144 atoms): 411 to 1,044 s each on 16 vCPUs (AMD EPYC, Intel Xeon).", "PBEsol single points without a core hole and with each, in VASP, from a semilocal warm-up, 5 runs (144 atoms): 152 to 433 s each on 16 vCPUs (AMD EPYC, Intel Xeon).", "PBEsol single point without a core hole, in VASP, from a semilocal warm-up (144 atoms): 74 s on 16 vCPUs (Intel Xeon)."]}